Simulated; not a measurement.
{"formula": "C3H9AlO9", "space_group": "R-3", "property": "orbital make-up of the electronic states", "method": {"name": "r²SCAN+rVV10, with Löwdin's projections of the states", "program": "our DFT code", "known_error": "In our tests on 61 crystals, our DFT code and VASP agreed within 0.05 eV on a centre and 1 point on a share nine times in ten, but another choice of orbitals often changes a share by 10 to 60% of itself, and typically moves a centre by 0.1 eV, or by 0.3 for an early metal's d and 0.7 for a metal's p."}, "notes": ["Our DFT code projects the states on free atoms' orbitals, made orthogonal by Löwdin's method, and our own script averages over energy, so counts and shares are approximate.", "A shell's centre is the mean energy of the middle 80% of its filled states, over all its element's atoms, and its marks are the means around their 10% and 90% points. Its count includes its share of the bonds, so a formally empty shell has one too.", "What a shell has below the lowest energy that is counted, as in the 2s bands of N, O and F, is left out, so its count can be short.", "Energies are from the valence-band top, and states are counted down to −12 eV. A shell may have gaps between its marks, so its centre is a mean and needn't be a level. Weight in a distant band can pull a mark far out, and the centre too.", "The shares of the highest filled and the lowest empty state are means over any states that are degenerate with them. Those within 0.3 eV can differ, since a flatter band nearby can outweigh that state.", "The rest of the states lies in shells that aren't named, such as most elements' outer s, or in no orbital, as between the atoms.", "The remaining notes are on the crystal's structure and ground state.", "In a crystal of molecules, the gap in r²SCAN+rVV10 was typically 35 to 45% narrower than by G₀W₀ in our tests."], "structure": {"cell": {"a": 9.498, "c": 16.7}, "sites": [["Al", "6c", 0, 0, 0.228], ["H", "18f", 0.013, 0.2636, 0.276], ["H", "18f", 0.0255, 0.2657, 0.1144], ["H", "18f", 0.0888, 0.8801, 0.6609], ["C", "18f", 0.0648, 0.5409, 0.7837], ["O", "18f", 0.0071, 0.8441, 0.7051], ["O", "18f", 0.0151, 0.8446, 0.1637], ["O", "18f", 0.0348, 0.444, 0.2593]], "relaxed_in": "r²SCAN+rVV10", "starting_structure": "a measured one from the Crystallography Open Database"}, "values": {"filled_shells": {"Al 3p": {"electrons_per_atom": 0.8, "centre_eV": -5.51, "lower_mark_eV": -8.1, "upper_mark_eV": -1.8}, "H 1s": {"electrons_per_atom": 0.5, "centre_eV": -5.97, "lower_mark_eV": -8.8, "upper_mark_eV": -0.5}, "C 2p": {"electrons_per_atom": 2.0, "centre_eV": -5.5, "lower_mark_eV": -8.2, "upper_mark_eV": -3.5}, "O 2p": {"electrons_per_atom": 4.8, "centre_eV": -3.15, "lower_mark_eV": -7.5, "upper_mark_eV": -0.4}}, "shares_within_0.3_eV_of_the_valence_band_top_percent": {"O 2p": 84, "H 1s": 11, "C 2p": 2, "the rest": 3}, "shares_within_0.3_eV_of_the_conduction_band_bottom_percent": {"C 2p": 57, "O 2p": 34, "the rest": 8}, "shares_of_the_highest_filled_state_percent": {"O 2p": 81, "H 1s": 12, "C 2p": 3, "the rest": 4}, "shares_of_the_lowest_empty_state_percent": {"C 2p": 57, "O 2p": 33, "the rest": 10}}, "ground_state": {"method": "r²SCAN+rVV10", "program": "our DFT code", "energy_above_hull_meV_per_atom": 66, "magnetic_order": "none"}, "run_times": {"this_property": ["Our DFT code, r²SCAN+rVV10 single point with density of states (44 atoms, 4×4×4 k-mesh, 8×8×8 k-mesh for the density of states): 34 s on 16 vCPUs (AMD EPYC)."]}}